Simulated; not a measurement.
{"formula": "Ge3Sb2O9", "space_group": "P6_3/m", "property": "core-level shift in X-ray photoemission", "of": {"line": "O 1s", "reference": "IrO₂, in space group 136"}, "method": {"name": "r²SCAN without spin–orbit coupling, with a core electron taken out of one atom in a supercell of 84 atoms, and the valence electrons relaxed (ΔSCF). Our own script subtracts the reference crystal's result", "program": "VASP 6.6.1, with our DFT code and pydefect 0.10.1 for a charged supercell's images", "known_error": "In our tests on 16 lines of oxides with a gap, 11 shifts were 0.4 to 1.5 eV above the measured ones, by 1.1 on average, and the others, which were Ti's and those of the narrow-gap Bi₂O₂Se, were up to 0.8 below them."}, "notes": ["The hole leaves the supercell charged. The screening part includes a correction of +0.54 eV for its periodic images, with the electrons' permittivity of 3.4 to 3.6 that our DFT code gives in r²SCAN.", "Counted from the valence band's top, as the known error's measurements of such crystals are too, a shift tells as much of that top as of the atom's charge. Counted from the Fermi level, as most spectra are, the line would lie higher by up to that top's real distance from the conduction band. The top is r²SCAN's, whose error differs between kinds of state, so a small shift between two crystals with unlike tops may be the functional's.", "The sites of O are numbered as the structure lists them, and a value without a site is the mean over its atoms.", "A positive shift is a higher binding energy than the reference's. The initial-state part is from the level's depth in the ground state, and the screening part is positive where the hole is screened less well than in the reference. Satellites, vibrations and surfaces are left out.", "The level's depth is from the crystal's own cell, and the screening part from two runs of the supercell with the same settings, with the hole and without. There the hole's atom is a species of its own, and the others may have softer PAW files.", "The reference was calculated at its measured structure.", "The remaining notes are on the crystal's structure and ground state.", "The gap in r²SCAN+rVV10 is typically 20 to 30% too narrow, by our tests."], "values": {"binding_energy_from_the_valence_band_top_eV": 529.6, "binding_energy_shift_eV": -0.4, "initial_state_part_eV": -2.35, "screening_part_eV": 1.95, "binding_energy_from_the_valence_band_top_by_site_eV": {"O1": 530.03, "O2": 529.38}, "binding_energy_shift_by_site_eV": {"O1": 0.03, "O2": -0.62}, "initial_state_part_by_site_eV": {"O1": -2.08, "O2": -2.48}, "screening_part_by_site_eV": {"O1": 2.11, "O2": 1.87}, "counted_from": "the valence band's top", "reference_counted_from": "the Fermi level"}, "structure": {"cell": {"a": 7.061, "c": 9.54}, "sites": [["Ge", "6h", 0.0815, 0.29, 0.25], ["Sb", "4f", "1/3", "2/3", 0.5184], ["O", "6h", 0.2649, 0.1917, 0.25], ["O", "12i", 0.0976, 0.433, 0.0985]], "relaxed_in": "r²SCAN+rVV10", "starting_structure": "a measured one from the Crystallography Open Database"}, "ground_state": {"method": "r²SCAN+rVV10", "program": "our DFT code", "energy_above_hull_meV_per_atom": 54, "magnetic_order": "none"}, "run_times": {"this_property": ["Our DFT code, r²SCAN DFPT permittivity and Born charges with their ground state (28 atoms, 48 k-points, further k-points of its own for the field's response): 24 s on 16 vCPUs (AMD EPYC).", "pydefect, image-charge correction: 1 s on 4 vCPUs (AMD EPYC).", "Its runs, timed or not, include those on its reference."]}}